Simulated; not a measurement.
{"material": "a (100) superlattice of rutile TiO₂ and ZrO₂, with 1 and 3 planes of cations in turn, stress-free", "wanted": "its permittivity, soft modes and gap, as a capacitor's dielectric", "series": ["a (100) superlattice of rutile TiO₂ and another oxide, with 1 and 3 planes of cations in turn, stress-free: that oxide changes", "a (hkl) superlattice of rutile TiO₂ and ZrO₂, with 1 and 3 planes of cations in turn, stress-free: the layers' plane changes", "a (100) superlattice of rutile TiO₂ and ZrO₂, stress-free: the number of planes of each changes"], "method": "Plane-wave PAW DFT in VASP 6.6.1 (a patched build, r10 and r13), at 0 K and without spin, in a neutral periodic cell, Ti₂Zr₆O₁₆. It has a cutoff of 600 eV, mostly the GW potentials, a correction for Pulay stress, and 12 k-points, moved a quarter of a step off Γ. The learned potential PET-MAD searched for distortions from 34 shaken starts, and PBEsol relaxed its lowest 2 minima and went on from the lowest. Each functional relaxed the atoms and the lattice itself, and went on downhill wherever a vibration at Γ was unstable, alone or with a strain, whose stiffness was taken from the learned potential. So only distortions with this cell's period were tried. Force constants are by central differences: along all 69 directions in PBEsol, and along the soft and polar ones (13 in r²SCAN+rVV10 and 13 in the LDA) in the others, with PBEsol's between the rest. Optical permittivities and Born charges are by perturbation theory, which VASP doesn't have for meta-GGAs. So each permittivity that is labelled r²SCAN+rVV10 has that functional's structure and forces, but PBEsol's optical part and Born charges on that structure. For fields of 1 MV/cm, the atoms are relaxed at fixed strain under the field's forces on their zero-field Born charges, with the symmetry that the field leaves. Gaps are on a finer mesh through Γ. A hybrid's is for the r²SCAN+rVV10 structure, as PBEsol's gap there plus the hybrid's change from it on a coarse mesh. The dielectric-dependent hybrid is PBE0 with its share of exact exchange set to 1 over PBEsol's mean optical permittivity there. In PBEsol and the LDA the force constants and the relaxations in a field have a real-space grid twice as fine as the structure's, since the force on Zr is sensitive to it.", "definitions": "Permittivities are relative and at fixed strain, for one domain with classical ions at 0 K, and have no part from moving walls, hopping defects or carriers. a, b and c are the conventional axes of the ideal rutile structure, as this cell deforms them. Where it shears them, values along a, b and c are along the three perpendicular directions that lie nearest to them. A mean is a third of the trace. A numerical range is for every force constant being 0.1 eV/Å² stiffer or softer, and a permittivity is given as over a value where a direction that carries a dipole is too flat to resolve. The permittivity between two fields is the change in electric displacement over the change in field, each applied to the relaxed cell. An axis's soft mode is the lowest transverse vibration that gives at least a tenth of the ions' permittivity along it, or else the one that gives most. Where several give about a tenth, a slight change in the forces can change which that is. A negative frequency is an imaginary one. A polar distortion is one that allows a polarisation which the ions on their ideal sites wouldn't, and may be only a dopant's off-centring. Shifts are from the nearest ideal sites, less the anions' mean shift. Their polarisation has no part from the electrons, and includes that of the atoms that move around a dopant or vacancy, which isn't ferroelectricity. Space groups hold within 0.012 Å, and coordinations are Hoppe's effective ones. A cell's framework is the bonds of the cations on Ti's sites, up to 1.3 times each one's mean length. The cell counts as its phase while it keeps most of the ideal framework's bonds, gains few others, and keeps roughly its shape, so it may be tilted, distorted, or rebuilt around a dopant.", "known_errors": ["Against measurements, where the first method is judged by marks that were set beforehand. In these checks alone, a cell with any polar distortion counts as having a 1/ε of 0, since none of the measured crystals is ferroelectric.", "1/ε of rutile, anatase, SnO₂ and GeO₂ at room temperature, in r²SCAN+rVV10, PBEsol and the LDA: 7 values are off by a mean 27%, 31% and 21%, or with signs −23%, −31% and −19% (mark 20%). That misses.", "1/ε of rutile, titanates and BaZrO₃ under 50 K, in r²SCAN+rVV10, PBEsol and the LDA: 6 values are off by a mean 32%, 49% and 31%, or with signs −27%, −49% and −2.7% (mark 20%). That misses.", "1/ε between undoped oxides or their axes, in r²SCAN+rVV10, PBEsol and the LDA: 20 changes are off by 23%, 24% and 26% of their mean size (mark 50%); the sign is right in 20, 20 and 20 of 20 (mark 80%). That passes. Scored again afterwards, with each polar cell's own permittivity: 20 changes are off by 24%, 26% and 26% of their mean size; the sign is right in 20, 19 and 20 of 20.", "SrTiO₃'s permittivity between ±1 MV/cm at room temperature, from a fit that is probably extrapolated, and which of two directions in rutile a field lowers more, in r²SCAN+rVV10, PBEsol and the LDA: 1 value is off by 39%, 54% and 17%, or with signs 39%, 54% and 17% (mark 30%); the sign is right in 1, 1 and 1 of 1 (mark 100%). That misses.", "Undoped oxides' soft modes at room temperature, in r²SCAN+rVV10, PBEsol and the LDA: 11 values are off by a mean 17%, 27% and 15%, or with signs −14%, −27% and −9% (mark 15%). That misses.", "Undoped oxides' lattice constants at room temperature, in r²SCAN+rVV10, PBEsol and the LDA: 12 values are off by a mean 0.2%, 0.3% and 1.2%, or with signs −0.2%, −0.3% and −1.2% (mark 0.5%). That passes.", "Undoped oxides' optical permittivity, which for the first method is PBEsol's on its structure, in r²SCAN+rVV10, PBEsol and the LDA: 7 values are off by a mean 15%, 16% and 15%, or with signs 15%, 16% and 15% (mark 10%). That misses.", "Undoped oxides' gaps, mostly optical ones, in HSE06, the dielectric-dependent hybrid, r²SCAN+rVV10, PBEsol and the LDA: 18 values are off by a mean 8%, 6%, 29%, 42% and 40%, or with signs −2.6%, 3.0%, −29%, −42% and −40% (mark 10%); 11 changes are off by 38%, 20%, 38%, 48% and 43% of their mean size (mark 50%); the sign is right in 10, 11, 10, 9 and 10 of 11 (mark 80%). That passes.", "No superlattice has a check against measurements.", "Undoped rutile TiO₂ is much too soft here. Its permittivity in r²SCAN+rVV10 is about 270 along a and 440 along c, against a measured 90 and 167 at room temperature, and 115 and 251 at 4 K (Samara and Peercy). So it probably turns polar too readily with strain or dopants. In PBEsol even the stress-free crystal distorts, by its vibration at (½, ½, ¼), which the real one doesn't.", "A ferroelectric cell's permittivity is that of one frozen domain. So a dopant or strain that makes it more polar can lower it here, and yet raise it at room temperature, by bringing the Curie point nearer. No such permittivity has a check against measurements.", "A finer k-mesh moved a soft mode's force constant by up to 0.1 eV/Å² in rutile, anatase and SrTiO₃, which is about 3% of a permittivity of 100, and 30% of one of 1,000. Equivalent axes can differ by as much. Four cases were repeated whole on finer meshes, which moved their gaps by under 1%.", "In the first 63 repeats in Quantum ESPRESSO, with other potentials, PBEsol's 1/ε differed by a median 3%. Soft crystals differed more: KTaO₃'s permittivity was about 330 here and 2,500 there, and BaO's 109 and 75.", "The learned potential slightly favours polar forms. Of the first 135 cells that were searched again from another seed, two ended lower, by 1 and 4 meV per formula unit. "], "doubts": ["Some of these results are doubtful; see the notes after them."], "static_permittivity_normal_to_the_layers": {"r²SCAN+rVV10": 36.6, "PBEsol": 39.5, "LDA": 36.1}, "static_permittivity_along_a_b_c": {"r²SCAN+rVV10": [36.6, 37.6, 30.5], "PBEsol": [39.6, 40.4, 32.3], "LDA": [36.2, 37.3, 29.8]}, "mean_static_permittivity": {"r²SCAN+rVV10": 34.9, "PBEsol": 37.4, "LDA": 34.4}, "principal_static_permittivities": {"r²SCAN+rVV10": [30.5, 35.8, 38.5], "PBEsol": [32.3, 38.1, 41.9], "LDA": [29.8, 35.0, 38.5]}, "optical_permittivity_along_a_b_c": {"PBEsol on the r²SCAN+rVV10 structure": [5.32, 5.34, 5.72], "PBEsol": [5.3, 5.32, 5.69], "LDA": [5.33, 5.35, 5.74]}, "normal to the layers": {"static_permittivity's_numerical_range": {"r²SCAN+rVV10": [36.1, 37.2], "PBEsol": [38.8, 40.3], "LDA": [35.6, 36.7]}, "permittivity_between_fields_of_±1_MV_per_cm": {"r²SCAN+rVV10": 36.4, "PBEsol": 39.2, "LDA": 36.0}, "polarisation_gained_in_each_field_uC_per_cm2": {"r²SCAN+rVV10": [3.13, 3.13], "PBEsol": [3.38, 3.38], "LDA": [3.1, 3.1]}, "energy_stored_in_each_field_J_per_cm3": {"r²SCAN+rVV10": [1.55, 1.55], "PBEsol": [1.68, 1.68], "LDA": [1.55, 1.55]}}, "soft_mode_along_a_b_c_per_cm": {"r²SCAN+rVV10": [191, 160, 312], "PBEsol": [183, 151, 159], "LDA": [187, 155, 321]}, "its_share_of_the_ions'_permittivity": {"r²SCAN+rVV10": [0.31, 0.15, 0.8], "PBEsol": [0.25, 0.18, 0.12], "LDA": [0.38, 0.18, 0.81]}, "the_cell's_lowest_and_highest_optical_vibration_per_cm": {"PBEsol": [84, 792]}, "gap_eV": {"r²SCAN+rVV10": 3.35, "PBEsol": 2.94, "LDA": 2.91, "HSE06": 4.56, "dielectric-dependent hybrid": 4.67}, "dielectric-dependent_hybrid's_share_of_exact_exchange": 0.183, "space_group": {"r²SCAN+rVV10": "P2, with a polar distortion", "PBEsol": "P2, with a polar distortion", "LDA": "P2, with a polar distortion"}, "a_b_c_A": {"r²SCAN+rVV10": [4.783, 4.779, 3.22], "PBEsol": [4.782, 4.779, 3.209], "LDA": [4.745, 4.741, 3.187]}, "angles_deg": {"r²SCAN+rVV10": [90.0, 90.0, 91.0], "PBEsol": [90.0, 90.0, 91.0], "LDA": [90.0, 90.0, 90.9]}, "volume_per_formula_unit_A3": {"r²SCAN+rVV10": 36.8, "PBEsol": 36.66, "LDA": 35.84}, "mean_polar_shift_of_Ti_along_a_b_c_A": {"r²SCAN+rVV10": [0.0, 0.0, 0.283], "PBEsol": [0.0, 0.0, 0.293], "LDA": [0.0, 0.0, 0.272]}, "polarisation_of_the_ions'_shifts_by_formal_charges_uC_per_cm2": {"r²SCAN+rVV10": 13.6, "PBEsol": 14.1, "LDA": 13.1}, "what_explains_them_in_r²SCAN+rVV10": {"by_element": {"Ti": {"mean_bond_A": 1.902, "shortest_bond_A": 1.834, "coordination": 4.4, "largest_shift_A": 0.28, "mean_PBEsol_born_charge_along_a_b_c_e": [5.06, 5.47, 5.32]}, "Zr": {"mean_bond_A": 2.097, "shortest_bond_A": 2.083, "coordination": 6.0, "largest_shift_A": 0.09, "mean_PBEsol_born_charge_along_a_b_c_e": [5.85, 5.72, 6.5]}, "O": {"largest_shift_A": 0.12, "mean_PBEsol_born_charge_along_a_b_c_e": [-2.82, -2.83, -3.1]}}, "framework's_bonds": {"ideal": 48, "lost": 0, "new": 0}, "valence_edge": {"over_the_mean_potential_at_the_oxygen_cores_eV": 122.28, "elements'_shares": {"O": 1.0}}, "conduction_edge": {"over_the_mean_potential_at_the_oxygen_cores_eV": 125.63, "elements'_shares": {"Ti": 0.75, "Zr": 0.16, "O": 0.1}}}, "changes": {"from": "rutile TiO₂, stress-free", "1000 over the mean static permittivity": {"r²SCAN+rVV10": 25.5, "PBEsol": 24.6, "LDA": 24.9, "methods_agree_on_the_sign": "yes"}, "the gap, in eV": {"r²SCAN+rVV10": 1.14, "PBEsol": 1.07, "LDA": 1.07, "HSE06": 1.16, "dielectric-dependent hybrid": 1.67, "methods_agree_on_the_sign": "yes"}}, "r²SCAN+rVV10_structure": {"cell_A": [[-0.041, 4.779, 0.0], [0.0, 0.0, 6.44], [9.566, -0.082, 0.0]], "fractional_positions": {"Ti": "0.0000 0.0399 0.0000; 0.0000 0.5399 0.0000", "Zr": "0.4923 0.2479 0.2419; 0.4923 0.7479 0.2419; 0.0000 0.9965 0.5000; 0.5077 0.2479 0.7581; 0.0000 0.4965 0.5000; 0.5077 0.7479 0.7581", "O": "0.2872 0.9968 0.1431; 0.6879 0.9969 0.3426; 0.8096 0.2438 0.0924; 0.1937 0.2463 0.4005; 0.2872 0.4968 0.1431; 0.6879 0.4969 0.3426; 0.8096 0.7438 0.0924; 0.1937 0.7463 0.4005; 0.3121 0.9969 0.6574; 0.7128 0.9968 0.8569; 0.8063 0.2463 0.5995; 0.1904 0.2438 0.9076; 0.3121 0.4969 0.6574; 0.7128 0.4968 0.8569; 0.8063 0.7463 0.5995; 0.1904 0.7438 0.9076"}}, "notes_on_the_results": {"doubts": ["In r²SCAN+rVV10, PBEsol and the LDA the cell is polar, so its permittivity may be a frozen ferroelectric's, and far from that at room temperature."]}, "run_times": ["a search with the learned potential PET-MAD (24 atoms): 58 s on 16 vCPUs (Intel Xeon).", "PBEsol relaxation in VASP, 3 runs (24 atoms): 167 to 286 s each on 16 vCPUs (AMD EPYC).", "PBEsol forces on displaced atoms in VASP, 6 runs (24 atoms): 873 to 1,806 s each on 16 vCPUs (AMD EPYC, Intel Xeon).", "r²SCAN+rVV10 relaxation in VASP (24 atoms): 983 s on 16 vCPUs (AMD EPYC).", "PBEsol permittivity and Born charges by perturbation theory in VASP, 2 runs (24 atoms): 851 to 966 s each on 16 vCPUs (AMD EPYC).", "r²SCAN+rVV10 forces on displaced atoms in VASP, 4 runs (24 atoms): 575 to 742 s each on 16 vCPUs (AMD EPYC, Intel Xeon).", "LDA relaxation in VASP (24 atoms): 156 s on 16 vCPUs (Intel Xeon).", "LDA forces on displaced atoms in VASP, 3 runs (24 atoms): 211 to 915 s each on 16 vCPUs (AMD EPYC, Intel Xeon).", "r²SCAN+rVV10 relaxation under constant forces in VASP (24 atoms): 934 s on 16 vCPUs (AMD EPYC).", "r²SCAN+rVV10 levels on a fine mesh in VASP (24 atoms): 734 s on 16 vCPUs (Intel Xeon).", "PBEsol relaxation under constant forces in VASP (24 atoms): 224 s on 16 vCPUs (Intel Xeon).", "PBEsol levels on a fine mesh in VASP, 2 runs (24 atoms): 429 to 459 s each on 16 vCPUs (AMD EPYC).", "LDA permittivity and Born charges by perturbation theory in VASP (24 atoms): 797 s on 16 vCPUs (AMD EPYC).", "LDA relaxation under constant forces in VASP (24 atoms): 307 s on 16 vCPUs (AMD EPYC).", "LDA levels on a fine mesh in VASP (24 atoms): 341 s on 16 vCPUs (AMD EPYC).", "HSE06 single point in VASP (24 atoms): 567 s on 32 vCPUs (Intel Xeon).", "dielectric-dependent hybrid single point in VASP (24 atoms): 537 s on 32 vCPUs (AMD EPYC)."]}